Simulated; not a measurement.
{"formula": "SmAlO3", "space_group": "Pnma", "property": "relaxed structure and ground state", "method": {"name": "PBEsol", "program": "our DFT code", "in_general": "The crystal is relaxed with density functional theory in our DFT code, a plane-wave PAW code, using PBEsol, a GGA functional, with spin. DFT starts from a learned potential's guess (PET-MAD or PET-OMat) where that lies near the starting structure, and from the starting structure too where the guess goes far. A few collinear magnetic orders are tried wherever a moment survives, and the relaxation keeps the starting symmetry unless such an order lowers it. All this is at 0 K, for perfectly ordered crystals, without zero-point energy, spin–orbit coupling, a Hubbard U or long-range dispersion forces.", "caveats": ["Holding 4f in the core can leave false steps in formation energy against La and Lu, which keep it in the valence. We haven't measured them in PBEsol. A frozen 4f shell overstates the lanthanides' contraction. In our r²SCAN tests against measured cells, insulators' volumes were typically 2% too large with Pr or Nd and 1 to 2% too small with Dy to Tm, against 0.5% too large with Y, La or Lu.", "Our PAW files hold the 4f electrons of Sm in the core, as those of a trivalent ion, so its 4f moments and levels are left out unless a method treats that shell by name."]}, "notes": ["Sm is calculated as trivalent, with its 4f electrons held in the core, so their moment and levels are left out. Its PAW file is pslibrary's, regenerated by Quantum ESPRESSO 7.5's atomic code with an added f projector that was set by agreement with VASP.", "Holding 4f in the core can leave false steps in formation energy against La and Lu, which keep it in the valence. We haven't measured them in PBEsol. A frozen 4f shell overstates the lanthanides' contraction. In our r²SCAN tests against measured cells, insulators' volumes were typically 2% too large with Pr or Nd and 1 to 2% too small with Dy to Tm, against 0.5% too large with Y, La or Lu."], "structure": {"cell": {"a": 5.293, "b": 7.458, "c": 5.27}, "sites": [["Sm", "4c", 0.0334, 0.25, 0.4915], ["Al", "4a", 0, 0, 0], ["O", "4c", 0.488, 0.25, 0.571], ["O", "8d", 0.2205, 0.5383, 0.7213]], "relaxed_in": "PBEsol", "starting_structure": "a measured one from the Crystallography Open Database", "before_relaxation": {"space_group": "Pnma", "cell": {"a": 5.29, "b": 7.474, "c": 5.291}, "sites": [["Sm", "4c", 0.024, 0.25, 0.495], ["Al", "4a", 0, 0, 0], ["O", "4c", 0.4903, 0.25, 0.5644], ["O", "8d", 0.223, 0.5335, 0.7234]]}}, "values": {"volume_Å3_per_atom": 10.4, "density_g_per_cm3": 7.19, "formation_energy_eV_per_atom": -3.379, "band_gap_eV": 4.71, "least_direct_gap_eV": 4.71, "magnetic_order_without_4f_moments": "none"}, "measured": ["Measured at an unlisted temperature: a = 5.290 Å, b = 7.474 Å and c = 5.291 Å (Marezio et al., Journal of Solid State Chemistry 4, 11, 1972; COD 1524853). The relaxed volume is 0.6% smaller. In the measured cell, the relaxed fractional coordinates put every atom within 0.06 Å of its measured place."], "notes_on_the_results": {"notes": ["Relaxed SmAlO₃: space group Pnma, 20 atoms in the primitive cell, 10.40 Å³ per atom, 7.19 g/cm³", "Neighbours: Sm has 10 O at 2.32 to 2.97 Å [2 more O at 3.11 Å]. Al has 6 O (4 at 1.90 and 2 at 1.91 Å) [AlO₆ octahedron]. O1 has 2 Al at 1.90 Å (157° apart) and 4 Sm (2 at 2.32 to 2.44 and 2 at 2.92 to 2.97 Å). O2 has 2 Al at 1.90 and 1.91 Å (158° apart) and 3 Sm (1 at 2.36, 1 at 2.49 and 1 at 2.66 Å). The shortest Sm–Al distance is 3.09 Å, Sm–Sm 3.67 Å and Al–Al 3.73 Å.", "Formation energy: −3.379 eV per atom, from rhombohedral Sm (space group R-3m), fcc Al (space group Fm-3m) and O₂ molecules.", "Magnetism: no moments survive from a start with parallel spins. Sm's 4f moment is left out, since its 4f electrons are held in the core.", "Band gap (PBEsol): 4.71 eV, direct, at Γ."]}, "run_times": {"this_calculation": ["The learned potential PET-OMat, first guess at the structure, which DFT may not use (20 atoms): 14 s on 4 vCPUs (AMD EPYC).", "Our DFT code, PBEsol single point, 2 runs (20 atoms): 7 s (200 k-points) and 9 s (54 k-points, spin-polarised) on 4 vCPUs (AMD EPYC).", "Our DFT code, PBEsol relaxation (20 atoms, 54 k-points, 6 steps): 28 s on 4 vCPUs (Intel Xeon).", "Our DFT code, PBEsol single point with band energies, 2 runs (20 atoms, 54 k-points): 4 s (bands at 21 k-points) and 11 s (bands at 80 k-points) on 4 vCPUs (AMD EPYC).", "Together these used 4.9 vCPU-minutes."]}}